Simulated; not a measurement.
{"formula": "Pd8In2P", "space_group": "Immm", "property": "relaxed structure and formation energy", "method": {"name": "r²SCAN", "program": "dft", "known_error": "On alloys and other crystals with few anions or none in our tests, it missed measured formation enthalpies by 0.05 eV per atom and volumes by 1.5% on average. Its competing phases and elements may have used any of our builds. Put on one zero, their energies agreed within 0.13 meV per atom in nine of ten, but about one magnetic run in fifty ended in another state."}, "notes": ["A learned potential took the relaxation's first steps, and DFT finished it. No distortion of lower symmetry was looked for, except any that an order of spins or orbitals brings, so the crystal may be unstable against one.", "The hull is built from a list of measured and predicted phases of these elements, in the same method. Most of those were relaxed by a learned potential and then loosely by DFT, which in a few left the potential's cell as it was.", "In our tests the cohesive energies of 22 transition metals missed by 0.4 eV per atom on average, and a compound carries its elements' errors in proportion.", "The states at the Fermi level are averaged over about 0.1 eV.", "A label such as Pd1 counts that element's sites, in the structure's order.", "Our list of phases has no other structure of this formula, so none was compared."], "values": {"formation_energy_eV_per_atom": -0.498, "energy_above_hull_meV_per_atom": 68, "cohesive_energy_eV_per_atom": 4.22, "band_gap_eV": 0.0, "states_at_fermi_level_per_eV_per_atom": 0.37, "unenhanced_sommerfeld_coefficient_mJ_per_K2_per_mol_of_atoms": 0.88, "density_g_per_cm3": 10.58, "volume_Å3_per_atom": 15.87, "magnetic_order": "none", "dimensions_of_bonding": 3, "is_polar": false, "nearest_neighbours_Å": {"Pd–P": 2.28, "Pd–In": 2.76, "Pd–Pd": 2.77}, "neighbours": {"Pd1": "2 P at 2.65 Å, 8 Pd at 2.77 to 2.93 Å and 2 In at 2.91 Å", "Pd2": "8 Pd (4 at 2.81, 2 at 2.83 and 2 at 2.93 Å) and 4 In (2 at 2.83 and 2 at 2.84 Å) [anticuboctahedron]", "Pd3": "1 P at 2.28 Å, 3 In (2 at 2.76 and 1 at 2.92 Å) and 7 Pd at 2.78 to 2.90 Å", "In": "12 Pd at 2.76 to 2.92 Å [anticuboctahedron]", "P": "8 Pd (4 at 2.28 and 4 at 2.65 Å) [distorted PPd₈ cube]"}, "lowest_mixture_of_other_formulas": [{"formula": "Pd5InP", "space_group": "P4/mmm", "share_of_atoms": 0.636, "formation_energy_eV_per_atom": -0.603, "structure_is_from": "the Materials Project"}, {"formula": "Pd3In", "space_group": "I4/mmm", "share_of_atoms": 0.364, "formation_energy_eV_per_atom": -0.503, "structure_is_from": "the Materials Project"}], "energy_above_that_mixture_meV_per_atom": 68}, "structure": {"cell": {"a": 4.519, "b": 5.68, "c": 13.602}, "sites": [["Pd", "4g", 0, 0.2435, 0], ["Pd", "4i", 0, 0, 0.1899], ["Pd", "8l", 0, 0.2447, 0.3711], ["In", "4j", 0.5, 0, 0.3152], ["P", "2b", 0, 0.5, 0.5]], "relaxed_in": "r²SCAN", "before_relaxation": {"source": "a calculated one from the Alexandria database", "space_group": "Immm", "cell": {"a": 4.562, "b": 5.732, "c": 13.696}, "sites": [["Pd", "4g", 0, 0.2438, 0], ["Pd", "4i", 0, 0, 0.189], ["Pd", "8l", 0, 0.2444, 0.3711], ["In", "4j", 0.5, 0, 0.3148], ["P", "2b", 0, 0.5, 0.5]]}}, "notes_on_the_results": {"notes": ["The formation energy is relative to fcc Pd (ferromagnetic in r²SCAN, unlike the real metal; the moments lower that metal by about 10 meV per Pd atom), tetragonal In and black P (measured enthalpies usually start from red P or else from white P, which lies higher).", "No lower state came from starting with parallel spins."]}, "run_times": {"relaxation_and_ground_state": ["The learned potential PET-MAD, first guess at the structure, which DFT may not use (11 atoms): 14 s on 4 vCPUs (AMD EPYC).", "r²SCAN single point, 5 runs (11 atoms): from 14 s (200 k-points, light settings) to 34 s (540 k-points) on 4 vCPUs (Intel Xeon), summing to 1.9 min.", "r²SCAN relaxation, 2 runs (11 atoms): 14 s (240 k-points, 5 steps) and 38 s (540 k-points, 4 steps) on 16 vCPUs (Intel Xeon).", "r²SCAN single point with band energies (11 atoms, 240 k-points, bands at 220 k-points): 22 s on 16 vCPUs (Intel Xeon).", "Together these used 28 vCPU-minutes."]}}